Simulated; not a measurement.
{"step": "CH3N(CH3)NH* → N(CH3)2* + NH*", "face": "ε-TaN(10-11)", "about": "Part of a network of reactions for the thermal atomic layer deposition of TaN on itself. The slab was cut from the crystal at rev-vdW-DF2's lattice (a = 5.210, c = 2.913 Å), and is 9.2 Å thick, with its lowest 58% of atoms held and N outermost. In rev-vdW-DF2 it had the lowest surface energy of 12 endings with the film's own formula, of 4 low-index faces that aren't polar, each in its smallest cell. In rev-vdW-DF2's tests of this slab with Cl, CO and an adatom, a finer k-mesh than the energies' moved an energy of adsorption by up to 0.02 eV (0.7%), a wider cell (where the site was the same) by 0.006 eV (0.3%), and more held layers by 0.03 eV (1.1%), where the percentages are of those energies' mean size. Vibrations are taken on a rigid slab, so by the reduced mass the stretch of a bond to one of its N, other than H's, can be a quarter or more too low. The film is taken to be this form of the crystal, though it may grow in another, or be amorphous.", "method": "Plane-wave PAW DFT in our DFT code. rev-vdW-DF2 made the structures and vibrations, from starts that learned potentials proposed, and r²SCAN+rVV10, optB88-vdW and RPBE are single points on those structures. optB88-vdW is close kin to rev-vdW-DF2, so their agreement shows little, and RPBE has no dispersion, so it binds large fragments too weakly. A star marks what is adsorbed. Each fragment is alone in its cell on a clean face, where a film that grows is crowded and rough. Energies are electronic, with no zero-point energy unless they say so. The slab is Ta48N48, with its lowest 56 atoms held, in a cell of 1.12 nm² by 25 Å, with a dipole correction. Its k-mesh is 2×2 shifted for structures and 3×3 shifted for energies, which are extrapolated from a Gaussian smearing of 0.2 eV. Each energy had a search for lower electronic states. rev-vdW-DF2's also tested for a magnet, and the other methods have spin only where it found one. Wavenumbers are with the slab held still, so by the reduced mass the stretch of a bond to one of its atoms is too low, by up to about half where that atom is much the lighter. Reactants and products are each at their lowest found, and apart, from runs that aren't among those timed here. Atoms count as bonded within 1.22 times the sum of their covalent radii plus 0.1 Å, and hollows of different stacking aren't told apart.", "search": "The learned potential PET-MAD began 18 scans and 40 guesses with the bonds half made, and refined the lowest, which it also tried at 24 other places. Another learned potential climbed from 32 copies of the lowest tops. DFT tried 3 of the lowest paths, and a lower one may exist. Moves between sites and conformers are taken to be faster than the step. One calculator jumped between all these structures, which is the likely cause of any warning on its trajectory's energy.", "known_errors": ["Against 15 barriers of small molecules on Ru, Rh, Ir and NiAl, derived from measurements (three are those of functionals that match molecular beams, one of them RPBE), the mean absolute error was 0.41 eV (46% of the mean size) in rev-vdW-DF2, 0.50 (55%) in r²SCAN+rVV10, 0.35 (39%) in optB88-vdW and 0.16 (18%) in RPBE. On average rev-vdW-DF2 put the 7 from the gas 0.56 eV (77%) too low, the 5 splittings on the surface 0.29 eV (31%) too low and the 3 recombinations 0.28 eV (22%) too high. In rev-vdW-DF2, 29 differences between them of over 0.2 eV (0.87 on average) were 58% off, and 86% had the right sign. So rev-vdW-DF2 missed our pass mark (0.2 eV and 25%, with differences under 50% off and 85% right in sign). RPBE met it. Trends between faces are barely tested. No measured case had a halogen, a precursor or a large ligand, or was on Mo or a silicide.", "A random 162 steps were searched again on PET-MAD alone, about three times as hard and from another seed. In rev-vdW-DF2 its top was over 0.1 eV lower (about 14% of a typical barrier) in 24, and that much higher in 11. Only 10 of the lower ones were converged saddles that lead to the products, and those were at most 0.5 eV lower.", "As a test of the program alone, VASP made r²SCAN+rVV10 single points on the same structures for 1099 steps of smaller fragments without spin. Its barriers differed from our DFT code's by a mean 0.004 eV (0.6% of their mean size), and by at most 0.03."], "outcome": "The top is a saddle that was converged on DFT's forces, with a negative curvature along its mode. DFT relaxations from its two sides gave the structures before and after it. Those could stop at 0.05 eV/Å, so either may be a shelf and no true minimum.", "top_above_the_reactants_eV": {"rev-vdW-DF2": 0.27, "r²SCAN+rVV10": 0.37, "optB88-vdW": 0.23, "RPBE": 0.04, "range": "0.33 eV, 145% of their mean size (0.14 eV without RPBE)"}, "reaction_energy_eV": {"rev-vdW-DF2": -2.44, "r²SCAN+rVV10": -2.53, "optB88-vdW": -2.56, "RPBE": -2.76, "range": "0.32 eV, 12% of their mean size (0.12 eV without RPBE)", "signs": "agree"}, "rates": {"about": "By transition-state theory, at kT/h over the highest in free energy of the top and the two sides, with no tunnelling, diffusion or count of equivalent paths. Where two fragments meet, a constant is per site, and is to be multiplied by both coverages. The adsorbate's atoms vibrate harmonically on a rigid slab, with imaginary modes and those under 50 cm⁻¹ raised to that, which understates the entropy of what is loosely bound.", "°C": [200, 300, 400], "forward": {"rev-vdW-DF2_zero_point_change_to_the_top_eV": -0.08, "rev-vdW-DF2_prefactor_over_the_top_at_300_°C_per_s": "2.8e+13", "log10_rate_constant_per_s": {"rev-vdW-DF2": [11.3, 11.8, 12.1], "r²SCAN+rVV10": [10.2, 10.9, 11.3], "optB88-vdW": [11.8, 12.2, 12.4], "RPBE": [13.0, 13.1, 13.1], "range": [2.8, 2.2, 1.8], "range_without_RPBE": [1.6, 1.3, 1.1]}}, "backward": {"rev-vdW-DF2_zero_point_change_to_the_top_eV": 0.01, "rev-vdW-DF2_prefactor_over_the_top_at_300_°C_per_s": "2.5e+12", "log10_rate_constant_per_s": {"rev-vdW-DF2": [-16.6, -11.5, -7.9], "r²SCAN+rVV10": [-18.7, -13.3, -9.5], "optB88-vdW": [-17.4, -12.2, -8.6], "RPBE": [-18.3, -13.0, -9.3], "range": [2.1, 1.8, 1.6], "range_without_RPBE": [2.1, 1.8, 1.6]}}}, "in_rev-vdW-DF2": {"apart": {"CH3N(CH3)NH*": "N to 1 Ta; N to 2 Ta", "N(CH3)2*": "N to 1 Ta", "NH*": "N to 3 Ta"}, "along_the_path": {"before": {"eV_against_the_top_on_the_structures_mesh": -0.27, "parting_N5–N10_Å": 1.46, "bonded": "N to 1 Ta; N to 2 Ta"}, "top": {"eV_against_the_top_on_the_structures_mesh": 0.0, "parting_N5–N10_Å": 1.75, "bonded": "N to 1 Ta; N to 2 Ta"}, "after": {"eV_against_the_top_on_the_structures_mesh": -1.89, "parting_N5–N10_Å": 2.85, "bonded": "N to 1 Ta; N to 3 Ta"}}, "at_the_top": {"bonds_to_the_slab_Å": {"N5–Ta(s)": [2.19], "N10–Ta(s)": [2.19, 2.31]}, "own_bonds_Å": {"C1–N5": 1.46, "N5–C6": 1.46, "N5–N10": 1.75}, "bader_charge_e": -0.69, "bader_charges_e": {"C1": 0.32, "N5": -0.85, "C6": 0.31, "N10": -1.03}, "work_function_eV": {"clean": 4.28, "with_it": 3.42}, "d_band_centre_of_the_bonded_atoms_when_clean_eV": 0.88, "largest_move_of_a_slab_atom_Å": 0.15, "wavenumbers_cm-1": "566i 78 126 142 187 191 232 267 350 396 491 520 584 901 1004 1015 1073 1125 1160 1211 1383 1402 1415 1422 1438 1443 2904 2910 2959 2977 3038 3065 3386", "structure_Å": "C1 0.00 0.00 2.63; H2 0.95 -0.26 2.15; H3 0.11 1.01 3.06; H4 -0.23 -0.71 3.44; N5 -1.08 0.03 1.64; C6 -2.38 0.23 2.26; H7 -2.53 -0.47 3.10; H8 -3.18 0.09 1.53; H9 -2.42 1.26 2.65; N10 -1.03 -1.46 0.72; H11 -0.57 -2.06 1.42; Ta(s) -0.53 0.32 -0.46; Ta(s) -2.59 -2.28 -0.78"}}, "run_times": ["a search for a fragment's poses with the learned potential PET-MAD (107 atoms): 1,092 s on 16 vCPUs (Intel Xeon).", "a search for a step's saddles with the learned potential PET-MAD (107 atoms): 2,636 s on 16 vCPUs (Intel Xeon).", "rev-vdW-DF2 search for a saddle and its ends in our DFT code, with the learned potential PET-MAD choosing the steps, 2 runs (107 atoms): 981 to 1,060 s each on 16 vCPUs (AMD EPYC).", "rev-vdW-DF2 relaxation of a slab in our DFT code (96 atoms): 72 s on 16 vCPUs (AMD EPYC).", "rev-vdW-DF2 single point on a slab in our DFT code, with a search for lower electronic states, 3 runs (96 to 107 atoms): 51 to 1,028 s each on 16 vCPUs (AMD EPYC, Intel Xeon).", "r²SCAN+rVV10 single point on a slab in our DFT code, with a search for lower electronic states, 2 runs (96 to 107 atoms): 316 to 514 s each on 16 vCPUs (AMD EPYC, Intel Xeon).", "optB88-vdW single point on a slab in our DFT code, with a search for lower electronic states, 2 runs (96 to 107 atoms): 78 to 142 s each on 16 vCPUs (AMD EPYC).", "RPBE single point on a slab in our DFT code, with a search for lower electronic states, 2 runs (96 to 107 atoms): 153 to 188 s each on 16 vCPUs (Intel Xeon).", "searches for saddles and their ends with a learned potential, and not DFT (107 atoms): 26 s on one shared H100.", "rev-vdW-DF2 force constants of an adsorbate by finite differences in our DFT code, 2 runs (107 atoms): 759 to 888 s each on 16 vCPUs (AMD EPYC)."]}